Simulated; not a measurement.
{"formula": "C12H8Br2CuN4Se2", "space_group": "P-1", "property": "electric field gradients and quadrupole couplings", "method": {"name": "r²SCAN+rVV10", "program": "dft", "known_error": "In our tests on 74 crystals, none a known magnet or with a U, 83 quadrupole couplings lay typically 10% from the measured ones, but small ones can be far off, and in four salts with nearly degenerate d orbitals Fe's Mössbauer splittings were mostly 1.6 to 3 times too large."}, "notes": ["The gradients are for atoms at rest. Vzz is the tensor's principal value of largest size. A coupling is the size of eQVzz/h, for the isotope's tabulated quadrupole moment Q (Stone, IAEA, INDC(NDS)-0833, 2021). A site's number counts its element's sites in the structure's order.", "The gradients are those of the magnetic state, whose order, uneven filling of the orbitals or slight distortion can give a site a gradient or an asymmetry that the structure's symmetry forbids. Where it makes a site's atoms differ, the largest is given. An NQR line leaves out the hyperfine field of that order, which would split it.", "Our tests had no ²H, and no ¹⁴N in a molecule. Where water or a CH₃, NH₃ or NH₄ group turns, a measured coupling is an average, and can be far smaller.", "The remaining notes are on the crystal's structure and ground state.", "Without a U, the gap in r²SCAN+rVV10 of a compound with moments on an open d shell can be several times too narrow.", "r²SCAN+rVV10 can choose the wrong magnetic order, or give one to a crystal that really has none."], "caution": "Some of these results are doubtful; see the notes after them.", "values": {"sites": {"Cu": {"Vzz_1e21_V_per_m2": -6.41, "asymmetry": 0.15, "Vzz_axis": "at 86° to its shortest bond (to N)", "isotope": "63Cu", "quadrupole_coupling_size_MHz": 34.1, "highest_NQR_line_MHz": 17.1}, "C1": {"Vzz_1e21_V_per_m2": 3.27, "asymmetry": 0.15}, "C2": {"Vzz_1e21_V_per_m2": 3.51, "asymmetry": 0.21}, "C3": {"Vzz_1e21_V_per_m2": 2.34, "asymmetry": 0.53}, "C4": {"Vzz_1e21_V_per_m2": 2.71, "asymmetry": 0.57}, "C5": {"Vzz_1e21_V_per_m2": 2.22, "asymmetry": 0.97}, "C6": {"Vzz_1e21_V_per_m2": -2.52, "asymmetry": 0.77}, "C7": {"Vzz_1e21_V_per_m2": -2.46, "asymmetry": 0.83}, "C8": {"Vzz_1e21_V_per_m2": 2.18, "asymmetry": 0.94}, "C9": {"Vzz_1e21_V_per_m2": 2.6, "asymmetry": 0.47}, "C10": {"Vzz_1e21_V_per_m2": 2.64, "asymmetry": 0.51}, "C11": {"Vzz_1e21_V_per_m2": 3.15, "asymmetry": 0.18}, "C12": {"Vzz_1e21_V_per_m2": 3.42, "asymmetry": 0.19}, "N1": {"Vzz_1e21_V_per_m2": -6.71, "asymmetry": 0.23, "isotope": "14N", "quadrupole_coupling_size_MHz": 3.31, "highest_NQR_line_MHz": 2.68}, "N2": {"Vzz_1e21_V_per_m2": 3.71, "asymmetry": 0.82, "isotope": "14N", "quadrupole_coupling_size_MHz": 1.83, "highest_NQR_line_MHz": 1.75}, "N3": {"Vzz_1e21_V_per_m2": -3.2, "asymmetry": 0.93, "isotope": "14N", "quadrupole_coupling_size_MHz": 1.58, "highest_NQR_line_MHz": 1.55}, "N4": {"Vzz_1e21_V_per_m2": -7.0, "asymmetry": 0.16, "isotope": "14N", "quadrupole_coupling_size_MHz": 3.46, "highest_NQR_line_MHz": 2.74}, "H1": {"Vzz_1e21_V_per_m2": 2.87, "asymmetry": 0.05, "isotope": "2H", "quadrupole_coupling_size_MHz": 0.198, "highest_NQR_line_MHz": 0.151}, "H2": {"Vzz_1e21_V_per_m2": 2.8, "asymmetry": 0.05, "isotope": "2H", "quadrupole_coupling_size_MHz": 0.194, "highest_NQR_line_MHz": 0.148}, "H3": {"Vzz_1e21_V_per_m2": 2.86, "asymmetry": 0.06, "isotope": "2H", "quadrupole_coupling_size_MHz": 0.198, "highest_NQR_line_MHz": 0.151}, "H4": {"Vzz_1e21_V_per_m2": 2.87, "asymmetry": 0.07, "isotope": "2H", "quadrupole_coupling_size_MHz": 0.198, "highest_NQR_line_MHz": 0.152}, "H5": {"Vzz_1e21_V_per_m2": 2.84, "asymmetry": 0.06, "isotope": "2H", "quadrupole_coupling_size_MHz": 0.196, "highest_NQR_line_MHz": 0.15}, "H6": {"Vzz_1e21_V_per_m2": 2.78, "asymmetry": 0.07, "isotope": "2H", "quadrupole_coupling_size_MHz": 0.192, "highest_NQR_line_MHz": 0.147}, "H7": {"Vzz_1e21_V_per_m2": 2.86, "asymmetry": 0.05, "isotope": "2H", "quadrupole_coupling_size_MHz": 0.197, "highest_NQR_line_MHz": 0.151}, "H8": {"Vzz_1e21_V_per_m2": 2.8, "asymmetry": 0.04, "isotope": "2H", "quadrupole_coupling_size_MHz": 0.193, "highest_NQR_line_MHz": 0.147}, "Se1": {"Vzz_1e21_V_per_m2": 46.2, "asymmetry": 0.65}, "Se2": {"Vzz_1e21_V_per_m2": 46.1, "asymmetry": 0.64}, "Br1": {"Vzz_1e21_V_per_m2": 23.7, "asymmetry": 0.63, "isotope": "79Br", "quadrupole_coupling_size_MHz": 177, "highest_NQR_line_MHz": 94.3}, "Br2": {"Vzz_1e21_V_per_m2": 30.1, "asymmetry": 0.31, "isotope": "79Br", "quadrupole_coupling_size_MHz": 224, "highest_NQR_line_MHz": 114}}}, "structure": {"cell": {"a": 8.284, "b": 9.558, "c": 10.189, "alpha": 94.29, "beta": 110.14, "gamma": 103.34}, "sites": [["Cu", "2i", 0.2392, 0.0356, 0.0281], ["C", "2i", 0.1323, 0.4702, 0.67], ["C", "2i", 0.1397, 0.4651, 0.8112], ["C", "2i", 0.1547, 0.3581, 0.5931], ["C", "2i", 0.1705, 0.3492, 0.877], ["C", "2i", 0.1844, 0.2347, 0.6571], ["C", "2i", 0.1919, 0.2294, 0.8007], ["C", "2i", 0.3089, 0.8243, 0.2334], ["C", "2i", 0.3108, 0.7949, 0.3713], ["C", "2i", 0.3467, 0.6646, 0.4171], ["C", "2i", 0.3517, 0.7262, 0.1479], ["C", "2i", 0.3835, 0.5713, 0.3301], ["C", "2i", 0.3888, 0.6035, 0.1972], ["N", "2i", 0.2071, 0.1193, 0.5924], ["N", "2i", 0.2174, 0.1058, 0.8465], ["N", "2i", 0.2694, 0.9483, 0.2017], ["N", "2i", 0.2788, 0.8956, 0.4487], ["H", "2i", 0.1105, 0.5664, 0.6247], ["H", "2i", 0.1208, 0.5569, 0.8676], ["H", "2i", 0.1516, 0.36, 0.486], ["H", "2i", 0.1759, 0.3462, 0.984], ["H", "2i", 0.3469, 0.6448, 0.5205], ["H", "2i", 0.3583, 0.7502, 0.0473], ["H", "2i", 0.4115, 0.4708, 0.3617], ["H", "2i", 0.4256, 0.5285, 0.1348], ["Se", "2i", 0.2396, 0.0394, 0.3509], ["Se", "2i", 0.2361, 0.9887, 0.7068], ["Br", "2i", 0.0044, 0.8121, 0.8904], ["Br", "2i", 0.4981, 0.2395, 0.1567]], "relaxed_in": "r²SCAN+rVV10", "starting_structure": "a measured one from the Crystallography Open Database"}, "ground_state": {"method": "r²SCAN+rVV10", "program": "dft", "energy_above_hull_meV_per_atom": 331, "magnetic_order": "antiferromagnetic", "kind_of_order_is_decided_in_this_method": false}, "notes_on_the_results": {"notes": ["By Löwdin's projections, Cu's d orbitals hold 9.42 electrons, and dxy + dx²−y² − (dxz + dyz)/2 − dz² is −0.48, with z along the axis of Vzz. These counts move charge from anions to cations, so they compare only between sites with like neighbours, and to about 0.03 electron. A positive imbalance makes Vzz more positive, but uneven p orbitals, which aren't counted, often outweigh it.", "Where the asymmetry is near 1, Vzz's sign and axis say little.", "The remaining notes are on the crystal's structure and ground state.", "The magnetic order is undecided, since the lowest states are too close to rank with confidence.", "The gap depends on the order: in r²SCAN+rVV10 and on the same k-points, another state, with a net moment of 1.0 μB per formula unit, has a gap that is 0.05 eV narrower."]}, "run_times": {"this_property": ["r²SCAN+rVV10 single point with electric field gradients (58 atoms, 72 k-points, spin-polarised): 7.4 min on 16 vCPUs (Intel Xeon).", "r²SCAN+rVV10 single point (58 atoms, 72 k-points, spin-polarised): 3.4 min on 16 vCPUs (AMD EPYC).", "Together these used 2.9 vCPU-hours."]}}